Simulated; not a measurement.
{"material": "amorphous SiO₂/largely crystalline HfO₂ with an oxide layer of 75% Ac and 25% Ga", "family": "dipole layers between amorphous silica and largely crystalline hafnia", "design": {"dopant": "Ac", "codopant": "Ga", "share": 25}, "added_cations_1e14_per_cm2": {"Ac": 5.44, "Ga": 1.81}, "method": "Learned potentials made this structure. NEP89 quenched the two films, and PET-MAD relaxed them, and then, with every mass set to 25 u, melted the middle of the stack at 5000 K, held it at 3200 K for 4.5 ps, cooled it to 1400 K in 9 ps and then to 100 K, and relaxed it. r²SCAN at 500 eV (PAW, Γ point, dipole correction) then relaxed it for up to 12 steps, towards 0.12 eV/Å. Atoms tagged 0 stayed where the potentials put them, and those tagged 2 moved as one body. The undoped stacks' and crystalline oxides' values were calculated beforehand in the DFT code, with the same PAW files. A threshold shift is the vacuum step of a blank, which is the same stack with a layer of HfO₂, less this stack's.", "check_against_measurements": "This method missed its check: for six elements, differences between mean shifts were 0.32 V off, where 0.25 was allowed and predicting no change gives 0.44. That supports a large change's direction, and not its size. The other quantities are unchecked. No measured shift was compared for Ac. No measured shift was compared for Ga.", "limits": "There is no silicon channel, gate metal or fixed charge, and the layer was put at the interface by hand. The potentials have no explicit long-range electrostatics. PET-MAD's energies favour large dipoles more than r²SCAN's do, so it probably exaggerates differences between layers. The slab's free faces can set its gap. The melt's height is fixed by an assumed volume for each oxide, which the added thickness mostly repeats.", "note": "This is one small glass. Its step scatters from glass to glass by 0.6 to 1.2 V, depending on the layer, so only the mean of many is a prediction. A state's shares are as the DFT code divides it among the atoms, and another division would give other shares.", "zero_of_the_shifts": "The blank only adds HfO₂ to HfO₂, which should shift nothing, yet its vacuum step lies 0.26 ± 0.05 V from that of the stack with no layer, for an unknown cause. So the zero of these shifts is unsure by about that much, and those from the blank were mostly more negative than the measured ones.", "threshold_shift_of_all_cells_V": {"mean": -0.491, "standard_error": 0.072, "cells": 126, "mean_from_the_stack_with_no_layer": -0.238}, "r2SCAN": {"vacuum_step_hafnia_less_silica_eV": -0.754, "slab_gap_eV": 3.799, "highest_filled_state_shares": {"O": 0.94, "Si": 0.0, "Hf": 0.05, "Ac": 0.01, "Ga": 0.0}, "lowest_empty_state_shares": {"O": 0.61, "Si": 0.07, "Hf": 0.03, "Ac": 0.28, "Ga": 0.02}, "threshold_shift_V": -0.854, "largest_force_left_eV_per_angstrom": 0.13, "dopants": {"Ac": {"effective_coordination_number": 5.21, "oxygen_bond_angstrom": 2.499, "share_of_its_oxygens_on_Si": 0.5, "share_of_its_oxygens_on_Hf": 0.46}, "Ga": {"effective_coordination_number": 3.78, "oxygen_bond_angstrom": 1.861, "share_of_its_oxygens_on_Si": 0.38, "share_of_its_oxygens_on_Hf": 0.5}}, "Si_O_Si_bridges": 40, "oxygens_on_one_Si": 16, "O_O_bonds": 0}, "structure_from_the_learned_potentials": {"cell_angstrom": [10.5, 10.5, 29.0], "elements": "O O O Si O Si O Si O O O Si Si O Si O Si O O Si O O O Si Si O O O Si Si O Si O Si O Si O Si O Si O O Si O Si O O O O Si O O O O O O O O O O Si O Si O Si O O O O O Si O Hf Hf O Hf O O O O O O Hf O Hf Hf O Hf O Hf O O O O O Hf Hf Hf O O Hf O Hf O O O O Hf Hf O O O Hf O O O Hf O O Hf O O O Hf O O O O O O Hf O Hf O O O Hf O O Hf O O Hf O Ac Ac O Ga O O O Ac Ac O O O Ga O O Ac O O Ac O", "tags": "11101001101000111110100100000011100101010110010010110101001111001000111022211212212212111122111211121212112121212212112221222121211121221212122111111111111111111111", "positions_angstrom": [[2.604, 5.985, 9.757], [1.185, 5.117, 11.828], [4.565, 0.61, 9.648], [3.048, 6.274, 8.24], [6.211, 8.34, 9.76], [3.704, 4.766, 5.775], [3.866, 1.414, 7.285], [5.307, 1.394, 10.908], [2.739, 0.565, 15.954], [5.513, 8.206, 5.16], [6.801, 4.834, 12.042], [8.765, 9.824, 6.093], [5.03, 0.634, 8.102], [2.208, 0.648, 5.336], [1.349, 0.328, 14.964], [5.6, 8.31, 12.336], [5.643, 7.136, 8.828], [8.207, 8.675, 11.381], [8.49, 1.643, 9.647], [8.962, 6.721, 6.284], [7.042, 3.367, 14.402], [8.94, 5.704, 7.564], [10.147, 10.12, 5.248], [1.267, 5.968, 15.982], [7.987, 1.631, 8.079], [7.657, 6.452, 5.313], [0.04, 3.918, 8.721], [5.44, 9.821, 7.21], [5.764, 9.775, 5.603], [8.961, 4.293, 8.36], [2.111, 9.85, 9.869], [6.578, 8.995, 11.23], [0.934, 1.446, 8.826], [3.611, 1.467, 5.685], [2.461, 5.691, 5.172], [7.755, 3.918, 13.092], [8.666, 0.412, 7.282], [9.113, 1.827, 11.13], [1.766, 6.825, 7.419], [0.935, 10.302, 8.885], [6.324, 6.992, 7.357], [8.001, 4.393, 9.691], [2.504, 4.892, 10.915], [6.371, 1.542, 8.152], [6.106, 6.777, 5.752], [6.389, 0.163, 11.277], [8.414, 3.063, 7.43], [5.112, 5.533, 5.349], [1.742, 0.863, 13.471], [1.471, 6.856, 5.81], [4.15, 1.453, 12.038], [10.048, 9.703, 9.571], [4.819, 0.511, 5.008], [1.367, 4.565, 16.736], [8.879, 8.308, 6.689], [5.754, 5.688, 9.698], [3.632, 4.993, 7.395], [3.628, 3.132, 5.362], [9.38, 0.41, 11.832], [0.052, 2.568, 11.02], [9.644, 9.469, 11.135], [5.861, 2.916, 10.521], [1.202, 9.896, 5.755], [1.726, 8.403, 5.275], [6.539, 4.436, 10.439], [1.096, 9.805, 7.359], [4.09, 7.516, 8.438], [7.354, 10.024, 5.276], [3.725, 4.824, 11.986], [2.283, 3.428, 10.15], [0.854, 2.838, 9.625], [10.402, 6.494, 5.542], [4.111, 9.329, 23.558], [9.368, 9.324, 23.57], [5.258, 0.576, 23.992], [3.178, 9.347, 19.84], [4.28, 2.458, 18.121], [0.332, 2.324, 22.173], [9.708, 9.319, 18.293], [5.583, 5.828, 22.173], [5.254, 4.079, 23.987], [4.202, 7.623, 19.837], [4.107, 5.825, 23.557], [8.114, 2.324, 21.987], [5.678, 0.586, 18.512], [1.449, 0.576, 22.455], [4.373, 5.508, 18.206], [0.371, 7.689, 18.689], [10.204, 6.403, 15.563], [8.424, 5.802, 19.873], [0.334, 9.326, 22.175], [8.109, 5.828, 21.986], [1.693, 0.572, 20.32], [6.972, 4.023, 20.391], [10.05, 5.88, 18.398], [1.444, 7.575, 22.451], [5.688, 4.044, 18.792], [2.942, 2.398, 19.803], [9.069, 3.952, 16.57], [2.818, 0.581, 23.931], [0.355, 0.53, 18.749], [0.011, 7.57, 23.985], [3.237, 5.781, 19.903], [5.253, 7.576, 23.988], [0.012, 0.934, 15.582], [6.914, 0.585, 20.308], [8.072, 0.576, 23.948], [2.891, 8.921, 16.471], [4.108, 2.325, 23.56], [1.749, 9.41, 18.295], [2.857, 5.822, 21.968], [9.49, 7.604, 20.158], [1.445, 4.074, 22.453], [2.862, 9.337, 21.97], [4.3, 4.001, 20.261], [5.589, 9.329, 22.178], [8.286, 2.246, 19.904], [9.482, 1.962, 18.128], [2.814, 4.077, 23.926], [9.366, 2.322, 23.57], [0.329, 5.823, 22.17], [1.478, 2.248, 18.374], [8.068, 7.577, 23.943], [6.699, 4.077, 22.469], [0.011, 4.073, 23.987], [3.951, 3.229, 15.109], [2.861, 2.324, 21.969], [7.028, 6.359, 15.398], [2.815, 7.578, 23.92], [9.481, 0.542, 20.21], [8.241, 9.284, 19.873], [4.309, 7.852, 15.612], [9.363, 5.822, 23.569], [7.031, 7.559, 20.233], [8.068, 4.075, 23.943], [8.118, 9.334, 21.987], [0.067, 3.828, 18.11], [0.015, 0.573, 23.99], [1.715, 7.461, 20.182], [6.703, 0.577, 22.472], [4.26, 9.534, 17.933], [5.588, 2.326, 22.179], [6.698, 7.577, 22.47], [1.773, 4.236, 20.052], [5.84, 7.466, 17.777], [0.102, 6.681, 13.132], [2.024, 5.923, 14.53], [8.573, 5.388, 15.56], [5.726, 0.949, 16.431], [4.204, 0.617, 19.958], [8.236, 2.68, 12.167], [5.18, 6.373, 13.919], [2.877, 9.841, 11.928], [6.897, 2.357, 18.35], [7.02, 9.588, 18.241], [8.936, 4.916, 13.628], [4.148, 1.895, 16.274], [1.778, 7.183, 17.003], [1.525, 9.184, 14.931], [2.509, 3.209, 13.425], [0.347, 8.733, 11.923], [9.447, 3.935, 19.866], [8.116, 1.819, 16.009], [7.136, 5.483, 18.331]]}, "structure_after_r2SCAN": {"cell_angstrom": [10.5, 10.5, 29.0], "elements": "O O O Si O Si O Si O O O Si Si O Si O Si O O Si O O O Si Si O O O Si Si O Si O Si O Si O Si O Si O O Si O Si O O O O Si O O O O O O O O O O Si O Si O Si O O O O O Si O Hf Hf O Hf O O O O O O Hf O Hf Hf O Hf O Hf O O O O O Hf Hf Hf O O Hf O Hf O O O O Hf Hf O O O Hf O O O Hf O O Hf O O O Hf O O O O O O Hf O Hf O O O Hf O O Hf O O Hf O Ac Ac O Ga O O O Ac Ac O O O Ga O O Ac O O Ac O", "tags": "11101001101000111110100100000011100101010110010010110101001111001000111022211212212212111122111211121212112121212212112221222121211121221212122111111111111111111111", "positions_angstrom": [[2.621, 5.965, 9.74], [1.123, 5.087, 11.694], [4.555, 0.564, 9.626], [3.048, 6.274, 8.24], [6.254, 8.344, 9.677], [3.704, 4.766, 5.775], [3.866, 1.414, 7.285], [5.265, 1.349, 10.898], [2.754, 0.072, 15.702], [5.513, 8.206, 5.16], [6.793, 4.762, 11.945], [8.765, 9.824, 6.093], [5.03, 0.634, 8.102], [2.208, 0.648, 5.336], [1.303, -0.084, 14.849], [5.545, 8.286, 12.204], [5.64, 7.127, 8.818], [8.186, 8.64, 11.336], [8.51, 1.612, 9.618], [8.962, 6.721, 6.284], [6.933, 3.27, 14.251], [8.94, 5.704, 7.564], [10.147, 10.12, 5.248], [1.211, 5.531, 15.763], [7.987, 1.631, 8.079], [7.657, 6.452, 5.313], [0.04, 3.918, 8.721], [5.44, 9.821, 7.21], [5.764, 9.775, 5.603], [8.961, 4.293, 8.36], [2.098, 9.851, 9.857], [6.566, 8.992, 11.162], [0.907, 1.44, 8.774], [3.611, 1.467, 5.685], [2.461, 5.691, 5.172], [7.72, 3.817, 12.989], [8.666, 0.412, 7.282], [9.133, 1.753, 11.094], [1.766, 6.825, 7.419], [0.93, 10.3, 8.883], [6.324, 6.992, 7.357], [7.973, 4.369, 9.655], [2.476, 4.844, 10.866], [6.371, 1.542, 8.152], [6.106, 6.777, 5.752], [6.406, 0.154, 11.228], [8.414, 3.063, 7.43], [5.112, 5.533, 5.349], [1.5, 0.729, 13.467], [1.471, 6.856, 5.81], [4.114, 1.366, 12.02], [10.016, 9.707, 9.512], [4.819, 0.511, 5.008], [1.275, 4.045, 16.34], [8.879, 8.308, 6.689], [5.728, 5.664, 9.653], [3.632, 4.993, 7.395], [3.628, 3.132, 5.362], [9.385, 0.341, 11.806], [0.066, 2.51, 11.002], [9.63, 9.412, 11.068], [5.809, 2.875, 10.462], [1.202, 9.896, 5.755], [1.726, 8.403, 5.275], [6.492, 4.378, 10.36], [1.096, 9.805, 7.359], [4.09, 7.516, 8.438], [7.354, 10.024, 5.276], [3.696, 4.771, 11.923], [2.293, 3.388, 10.083], [0.853, 2.815, 9.599], [10.402, 6.494, 5.542], [3.94, 8.816, 23.117], [9.197, 8.811, 23.129], [5.087, 0.063, 23.551], [3.022, 8.848, 19.438], [4.194, 1.936, 17.761], [0.161, 1.811, 21.732], [9.572, 8.776, 17.858], [5.413, 5.315, 21.732], [5.083, 3.566, 23.546], [4.036, 7.111, 19.448], [3.936, 5.312, 23.116], [7.943, 1.811, 21.546], [5.555, 0.078, 18.123], [1.278, 0.063, 22.014], [4.268, 5.003, 17.805], [0.235, 7.194, 18.293], [10.173, 6.134, 15.5], [8.305, 5.296, 19.464], [0.164, 8.812, 21.734], [7.938, 5.314, 21.545], [1.525, 0.055, 19.859], [6.813, 3.513, 19.975], [9.955, 5.367, 18.075], [1.273, 7.062, 22.01], [5.546, 3.543, 18.392], [2.813, 1.859, 19.376], [9.05, 3.546, 16.224], [2.647, 0.068, 23.489], [0.212, 0.031, 18.17], [-0.16, 7.057, 23.544], [3.088, 5.289, 19.45], [5.083, 7.063, 23.547], [0.046, 0.214, 15.791], [6.762, 0.099, 19.89], [7.901, 0.063, 23.507], [2.825, 8.431, 16.153], [3.938, 1.812, 23.119], [1.625, 8.902, 17.876], [2.686, 5.309, 21.527], [9.354, 7.116, 19.762], [1.274, 3.561, 22.012], [2.692, 8.824, 21.529], [4.129, 3.512, 19.854], [5.418, 8.816, 21.737], [8.165, 1.748, 19.476], [9.363, 1.552, 17.741], [2.644, 3.564, 23.485], [9.195, 1.808, 23.128], [0.158, 5.31, 21.728], [1.397, 1.734, 17.932], [7.898, 7.063, 23.502], [6.528, 3.563, 22.028], [-0.16, 3.56, 23.546], [3.877, 2.876, 14.903], [2.691, 1.81, 21.528], [7.042, 6.13, 15.205], [2.644, 7.065, 23.479], [9.338, 0.033, 19.706], [8.136, 8.798, 19.438], [4.257, 7.443, 15.308], [9.192, 5.309, 23.128], [6.893, 7.05, 19.795], [7.897, 3.562, 23.502], [7.947, 8.82, 21.546], [0.014, 3.342, 17.8], [-0.156, 0.06, 23.549], [1.559, 6.997, 19.8], [6.533, 0.064, 22.031], [4.173, 9.028, 17.588], [5.417, 1.813, 21.738], [6.528, 7.064, 22.029], [1.594, 3.745, 19.546], [5.777, 6.972, 17.396], [0.014, 6.639, 13.052], [1.928, 5.604, 14.312], [8.526, 5.099, 15.438], [5.647, 0.48, 16.031], [4.065, 0.118, 19.575], [8.201, 2.57, 12.096], [5.201, 6.129, 13.584], [2.86, 9.718, 11.956], [6.788, 1.873, 17.923], [6.926, 9.128, 17.824], [8.927, 4.769, 13.49], [4.091, 1.443, 15.902], [1.843, 6.632, 16.821], [1.543, 8.789, 14.523], [2.288, 3.126, 13.372], [0.338, 8.656, 11.799], [9.311, 3.435, 19.524], [7.948, 1.462, 15.673], [7.054, 4.939, 17.914]]}, "run_times": ["melt and quench of 2 cells with the learned potential PET-MAD, 64 runs (164 atoms): 3,773 to 7,438 s each on 4 vCPUs (AMD EPYC).", "r²SCAN relaxation, 128 runs (164 atoms): 340 to 8,489 s each on 16 vCPUs (AMD EPYC, Intel Xeon).", "HSE06 single point, 4 runs (164 atoms): 819 to 1,460 s each on 16 vCPUs (AMD EPYC)."]}